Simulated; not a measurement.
{"formula": "Cu2CdSnTe4", "space_group": "I-42m", "property": "Mössbauer parameters", "of": {"nucleus": "119Sn"}, "method": {"name": "r²SCAN+rVV10", "program": "dft", "known_error": "In our tests its isomer shifts missed 27 measured ones by 0.12 mm/s on average, and its splittings were typically a quarter off, and too large for tin(II)."}, "notes": ["The parameters are for atoms at rest. The splitting has the sign of eQVzz, for the excited nucleus's tabulated quadrupole moment Q of −132 mb (Stone, IAEA, INDC(NDS)-0833, 2021).", "The isomer shift is against CaSnO₃ or SnO₂, from the density at the nucleus by a straight line that is fitted to measured shifts. How well it ranks similar crystals hasn't been tested.", "Spin–orbit coupling is left out, which can move the gradients at and beside Sn and Te. In our tests it moved some heavy elements' by next to nothing, and Bi's in Bi₂Se₃ by over half.", "The remaining notes are on the crystal's structure and ground state.", "r²SCAN+rVV10 puts Cu's and Ag's filled d levels too high, so such a compound's gap is typically 0.6 to 1.1 eV too narrow, and can close.", "With spin–orbit coupling a gap in r²SCAN+rVV10 is usually too narrow, so it needn't be nearer the real one than the gap without."], "structure": {"cell": {"a": 6.218, "c": 12.3}, "sites": [["Cu", "4d", 0, 0.5, 0.25], ["Cd", "2a", 0, 0, 0], ["Sn", "2b", 0, 0, 0.5], ["Te", "8i", 0.2479, 0.2479, 0.358]], "relaxed_in": "r²SCAN+rVV10", "starting_structure": "a calculated one from the Materials Project"}, "values": {"sites": {"Sn": {"isomer_shift_mm_per_s": 2.06, "quadrupole_splitting_mm_per_s": 0.09, "Vzz_1e21_V_per_m2": -1.04, "asymmetry": 0, "Vzz_axis": "along c"}}}, "ground_state": {"method": "r²SCAN+rVV10", "program": "dft", "energy_above_hull_meV_per_atom": 12, "magnetic_order": "none"}, "notes_on_the_results": {"notes": ["By Löwdin's projections, Sn's valence shell holds 1.44 s and 2.25 p electrons, of which the p orbital along the axis of Vzz holds 0.74 electrons, and the two across it 0.75 each on average. These counts move charge from anions to cations, so they compare only between sites with like neighbours, and to about 0.03 electron. So small an imbalance says little about the gradient. In a few test crystals an s electron was worth about +3.6 mm/s of shift, and a p electron −0.4."]}, "run_times": {"this_property": ["r²SCAN+rVV10 single point with electric field gradients (8 atoms, 144 k-points): 17 s on 4 vCPUs (AMD EPYC).", "r²SCAN+rVV10 single point (8 atoms, 144 k-points): 18 s on 4 vCPUs (AMD EPYC).", "Together these used 2.3 vCPU-minutes."]}}